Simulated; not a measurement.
{"formula": "Hf2PtCu3", "space_group": "P4mm", "property": "orbital make-up of the electronic states", "method": {"name": "r²SCAN, with Löwdin's projections of the states", "program": "our DFT code", "known_error": "In our tests on 61 crystals, our DFT code and VASP agreed within 0.05 eV on a centre and 1 point on a share nine times in ten, but another choice of orbitals often changes a share by 10 to 60% of itself, and typically moves a centre by 0.1 eV, or by 0.3 for an early metal's d and 0.7 for a metal's p."}, "notes": ["Our DFT code projects the states on free atoms' orbitals, made orthogonal by Löwdin's method, and our own script averages over energy, so counts and shares are approximate.", "A shell's centre is the mean energy of the middle 80% of its filled states, over all its element's atoms, and its marks are the means around their 10% and 90% points. Its count includes its share of the bonds, so a formally empty shell has one too.", "Energies are from the Fermi level, and states are counted down to −12 eV, or −17 for Hf 5d. A shell may have gaps between its marks, so its centre is a mean and needn't be a level. Weight in a distant band can pull a mark far out, and the centre too.", "Densities of states are of both spins, and are converged to about 5%, except beside narrow peaks and in dips. Those at the Fermi level are averaged over about 0.1 eV, so beside a steep edge they take in its tail.", "The rest of the states lies in shells that aren't named, such as most elements' outer s, or in no orbital, as between the atoms. Most metals' empty p shells aren't projected on, so their neighbours' counts and shares take in part of that weight.", "These states are calculated without spin–orbit coupling, which would split Hf 5d and Pt 5d."], "caution": "The crystal's structure or ground state is in some doubt; see the notes after the results.", "values": {"filled_shells": {"Hf 5d": {"electrons_per_atom": 3.2, "centre_eV": -2.99, "lower_mark_eV": -5.6, "upper_mark_eV": -0.5}, "Pt 5d": {"electrons_per_atom": 8.9, "centre_eV": -4.0, "lower_mark_eV": -5.6, "upper_mark_eV": -2.1}, "Cu 3d": {"electrons_per_atom": 9.7, "centre_eV": -3.62, "lower_mark_eV": -4.7, "upper_mark_eV": -2.7}}, "states_at_the_fermi_level_per_eV_per_atom": 0.31, "mean_states_per_eV_per_atom_in_ranges_from_the_fermi_level": {"−1.5 to 0 eV": 0.42, "−0.3 to 0 eV": 0.41, "0 to 0.3 eV": 0.23, "0 to 1.5 eV": 0.5}, "shares_at_the_fermi_level_percent": {"Hf 5d": 60, "Cu 3d": 9, "Pt 5d": 7, "the rest": 24}, "states_at_the_fermi_level_per_eV_per_atom_of_its_element": {"Hf 5d": 0.55, "Pt 5d": 0.13, "Cu 3d": 0.057}}, "structure": {"cell": {"a": 3.355, "c": 8.276}, "sites": [["Hf", "1a", 0, 0, 0], ["Hf", "1b", 0.5, 0.5, 0.4976], ["Pt", "1a", 0, 0, 0.6634], ["Cu", "1a", 0, 0, 0.3198], ["Cu", "1b", 0.5, 0.5, 0.172], ["Cu", "1b", 0.5, 0.5, 0.835]], "relaxed_in": "r²SCAN", "starting_structure": "a calculated one from the Open Quantum Materials Database"}, "ground_state": {"method": "r²SCAN", "program": "our DFT code", "energy_above_hull_meV_per_atom": 68, "magnetic_order": "ferromagnetic", "kind_of_order_is_decided_in_this_method": false}, "notes_on_the_results": {"notes": ["Within 1.5 eV of the Fermi level the density of states, per eV and atom and averaged over about 0.1 eV, is highest (1.08) at +1.35 eV. Within 1.5 eV of the Fermi level it is lowest (0.23) at +0.15 eV.", "The remaining notes are on the crystal's structure and ground state.", "The magnetic order is undecided, since a rougher run with opposed spins, which are slight within the atomic spheres, ended near or below parallel spins and wasn't followed up. DFT often gives a metal weak moments that the real one lacks, so this one's may not be real."]}, "run_times": {"this_property": ["Our DFT code, r²SCAN single point with density of states (6 atoms, 605 k-points, 3,200-point k-mesh for the density of states, spin-polarised): 72 s on 16 vCPUs (AMD EPYC)."]}}